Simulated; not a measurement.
{"formula": "BaTe4O9", "space_group": "C2/c", "property": "point defect", "of": {"defect": "F on O's site", "site": ["O", "8f", 0.0064, 0.4975, 0.0566]}, "method": {"name": "HSE06 supercell at one k-point, with the atoms held where r²SCAN left them after a search in PBEsol, and corrected for its size", "program": "VASP 6.6.1, with our DFT code for the band gap and the permittivities, and pydefect 0.10.1 for the correction"}, "notes": ["A charge more negative than −1 would be unusual for this defect, and isn't counted. Its last electrons may be trapped on the host's atoms beside it.", "The remaining notes are on the crystal's structure and ground state.", "The gap in r²SCAN is typically 20 to 30% too narrow, by our tests."], "caution": "Some of these results are doubtful; see the notes after them.", "values": {"host_band_gap_eV": 4.3, "stable_charges": [1, -1], "further_charges_may_be_stable": true, "transition_levels": [{"charges": "+1/-1", "above_valence_band_eV": 2.77, "below_conduction_band_eV": 1.53}]}, "structure": {"cell": {"a": 19.693, "b": 4.55, "c": 23.294, "beta": 113.13}, "sites": [["Ba", "8f", 0.2089, 0.2174, 0.1596], ["Te", "8f", 0.0398, 0.323, 0.6528], ["Te", "8f", 0.0831, 0.348, 0.5086], ["Te", "8f", 0.1129, 0.1727, 0.2813], ["Te", "8f", 0.197, 0.0159, 0.4498], ["O", "8f", 0.0064, 0.4975, 0.0566], ["O", "8f", 0.0602, 0.2833, 0.1822], ["O", "8f", 0.0906, 0.2145, 0.746], ["O", "8f", 0.1128, 0.2611, 0.4349], ["O", "8f", 0.1261, 0.2633, 0.6412], ["O", "8f", 0.1361, 0.311, 0.0321], ["O", "8f", 0.1672, 0.0651, 0.8607], ["O", "8f", 0.203, 0.2355, 0.2763], ["O", "8f", 0.2383, 0.1782, 0.551]], "relaxed_in": "r²SCAN", "starting_structure": "a measured one from the Crystallography Open Database"}, "ground_state": {"method": "r²SCAN", "program": "our DFT code", "energy_above_hull_meV_per_atom": 0, "magnetic_order": "none"}, "notes_on_the_results": {"notes": ["Charges from +1 to −3 were calculated, in a supercell of 112 atoms whose images lie 9.1 Å apart. There, at one mean-value k-point, away from Γ, VASP relaxed 22 defect structures with PBEsol, and then, with r²SCAN, the best at each charge that the defect held. A relaxation stops, often at its first step in the second functional, once it is predicted to gain under 4 meV more in the first or 8 meV in the second, and that gain is counted. One that runs out of steps may have up to 50 meV left. The size correction (after Kumagai and Oba) uses a static permittivity of 10 to 32 by axis. Of three sites it is on the one that is lowest at a charge of +1, by 0.05 and 0.08 eV in PBEsol. Its other charges were started only there, and on another site its levels may differ. Of the nine sites that O has, only three were calculated.", "VASP then ran HSE06 on five of the defect's structures and on the perfect cell, with the atoms held. Those are the states that were stable in r²SCAN or might become so, and the hybrid hasn't tested any other charge. The valence-band top is the perfect cell's highest level, moved by r²SCAN's step from its k-point to the true top, and the gap of 4.3 eV is HSE06's by our DFT code. These values leave out spin–orbit coupling, which narrows the ground state's gap by 0.07 eV.", "The study in r²SCAN has these doubts. At a charge of −3, but for the move of the conduction-band bottom to HSE06's, electrons are bound hardly more deeply than in the perfect crystal, if at all, and may lie on the host. So that charge isn't counted. Whether a charge more negative than −1 is stable isn't known, since that turns on an energy that this method can't give. The hybrid ran only on its structures, so a level beside a charge of −3 isn't settled here either.", "As the Fermi level rises through the gap, the defect's charge seems to go from +1 to −1, then −3. (+1/−1) lies 2.77 eV above the valence-band top and 1.53 eV below the conduction-band bottom. It takes more than one electron at once (negative U), and there the charge 0 lies 0.32 eV higher. (−1/−3) isn't settled, and came out 3.49 eV above the valence-band top and 0.81 eV below the conduction-band bottom. It takes more than one electron at once (negative U), and there the charge −2 lies 0.41 eV higher.", "Counting from the valence-band top, the study from r²SCAN's energies, in the same gap, has (+1/−1) at 2.67 eV; (−1/−3) at 3.33 eV. Not all of that study's levels are settled.", "At a charge of +1, it has 2 Te at 2.10 to 2.46 Å and 1 O at 2.53 Å, where O had 3 Te at 1.94 to 2.31 Å and 1 O at 2.66 Å (of which 1 Te is now 2.68 Å away), and lies 0.3 Å off the site. At a charge of −1, it has 3 Te at 2.16 to 3.04 Å, 2 O at 2.46 to 2.60 Å and 1 Ba at 3.11 Å, where O had 3 Te at 1.94 to 2.31 Å and 1 O at 2.64 Å, and lies 1.0 Å off the site, and one O atom has moved 0.9 Å away from the defect's site. At a charge of −3, it has 2 Te at 2.15 to 2.51 Å and 1 O at 2.54 Å, where O had 3 Te at 1.94 to 2.31 Å and 1 O at 2.64 Å (of which 2 Te are now 2.88 to 3.06 Å away), and lies 2.3 Å off the site.", "At a charge of −3 it has moved so far that it is really an interstitial beside a vacancy. Only the nearest neighbours are listed, so longer bonds may be left out.", "HSE06 often makes so wide a gap too narrow, by a few tenths of an eV or, in the widest, by over 2 eV, so levels may lie further from one edge or both than is given, and one just inside the true gap may be missed."], "on_the_method": {"known_error": "Twenty donors' levels were 0.13 eV from measured ones on average, but the eight deeper than 0.1 eV were 0.3 off and the worst 1.2."}}, "run_times": {"this_property": ["Our DFT code, HSE06 single point with band energies (56 atoms, 12 k-points, bands at 3 k-points): 13 min on 32 vCPUs (AMD EPYC).", "Our DFT code, r²SCAN single point with band energies (56 atoms, 40 k-points, bands at 4 k-points): 27 s on 16 vCPUs (AMD EPYC).", "Our DFT code, r²SCAN DFPT Γ-point phonons, permittivity and Born charges with their ground state (56 atoms, 12 k-points, further k-points of its own for the field's response): 5.2 min on 16 vCPUs (AMD EPYC).", "pydefect, finite-size charge corrections, 27 runs: 2 to 4 s each on 4 vCPUs, summing to 71 s.", "Its runs, timed or not, include those on the perfect crystal, and the semilocal search for the defect's structures."]}}